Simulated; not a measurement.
{"formula": "V2SnC", "space_group": "R-3m", "property": "plasma frequency and Fermi velocity", "method": {"name": "r²SCAN", "program": "The DFT code and BoltzTraP2 26.3.1", "known_error": "In our tests on 28 metals, its plasma frequencies missed the measured ones by 13% in the median and were mostly too high, most of all in the magnets Fe and FeSn, at 1.7 and 2.6 times the measured."}, "notes": ["BoltzTraP2 interpolated the bands from 1505 irreducible k-points. The sums over the Fermi surface are at 300 K, without spin–orbit coupling. The plasma frequency is Drude's, unscreened. All electrons are taken to have one mean free path λ, which isn't calculated. Correlations that make electrons heavier are left out.", "These are the figures of the magnetic order that is given, and can change much with that order.", "The remaining notes are on the crystal's structure and ground state.", "r²SCAN puts grey tin, the reference for Sn, about 0.1 eV per atom too far below white tin, the metal (against the real difference in Mehl et al., arXiv:2010.07168). So a metal's formation energy can be about 0.1 eV too high for each Sn atom, as our fit to measured intermetallics also finds, with a wide scatter. That changes its energy above the hull only where elemental Sn is a competing phase.", "r²SCAN can give a metal moments that are too large, or that the real one lacks, and can choose the wrong order."], "caution": "The crystal's structure or ground state is in some doubt; see the notes after the results.", "structure": {"cell": {"a": 3.099, "c": 19.867}, "sites": [["V", "6c", 0, 0, 0.2168], ["Sn", "3a", 0, 0, 0], ["C", "3b", 0, 0, 0.5]], "relaxed_in": "r²SCAN", "starting_structure": "a calculated one from the Alexandria database"}, "values": {"plasma_frequency_eV": 3.99, "rms_fermi_velocity_1e5_m_per_s": 3.74, "resistivity_times_mean_free_path_1e-16_ohm_m2": 12.7, "lowest_plasma_frequency_eV": 2.05, "highest_plasma_frequency_eV": 4.67, "resistivity_times_mean_free_path_along_best_axis_1e-16_ohm_m2": 9.37, "resistivity_times_mean_free_path_along_worst_axis_1e-16_ohm_m2": 43.4}, "ground_state": {"method": "r²SCAN", "program": "dft", "energy_above_hull_meV_per_atom": 58, "magnetic_order": "antiferromagnetic"}, "notes_on_the_results": {"notes": ["The plasma frequency is 4.67 eV in the ab plane and 2.05 along c, with a root mean square of 3.99. On their own k-mesh, these sums have 0.60 states per eV and atom at the Fermi level.", "The resistivity times λ is 9.37 × 10⁻¹⁶ Ω m² in the ab plane and 43.4 along c, with a harmonic mean of 12.7.", "The remaining notes are on the crystal's structure and ground state.", "The crystal's relaxation began in space group C2/m with 4 atoms in the primitive cell, and ended within 0.03 Å of the higher symmetry of space group R-3m.", "Another structure of this formula, one built by analogy with a form of Nb₂SnC, in space group P6_3/mmc, lies 13 meV per atom below the crystal."]}, "run_times": {"this_property": ["r²SCAN single point with band energies, 6 runs (8 atoms, 768 k-points, spin-polarised): from 12 s (bands at 184 k-points) to 33 s (bands at 320 k-points) on 16 vCPUs (Intel Xeon), summing to 2.3 min.", "BoltzTraP2, band interpolation and Boltzmann transport, 3 runs (8 atoms, 10 bands): from 4 s (184 irreducible k-points) to 17 s (1,505 irreducible k-points) on 4 vCPUs (AMD EPYC), summing to 27 s.", "Together these used 39 vCPU-minutes."]}}